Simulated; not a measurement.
{"formula": "NaCaPaO4", "space_group": "Imma", "property": "refractive index and optical absorption", "method": {"name": "r²SCAN by independent particles, moved to HSE06's gap, without excitons, local fields, phonons or spin–orbit coupling", "program": "dft", "known_error": "In our tests on 54 crystals with direct gaps over 1.2 eV, it missed the refractive index measured below the gap by 3% on average, while Abbe numbers were about a quarter too high, and absorption near the edge was often only half the measured."}, "notes": ["If p, d or f levels of Pa form a band edge, spin–orbit coupling mixes them, which can brighten a weak or forbidden transition, though not one that parity forbids, and can shrink the spread between polarisations. r²SCAN misplaces the f levels of Pa, so the transitions from or to them are unreliable.", "The onsets share the error of HSE06's gap. In our three tests on gaps that end in an empty f level, HSE06 without spin–orbit coupling lay 0 to 1.1 eV above the measured optical gap.", "Coordinates of k are in the reciprocal axes of the conventional cell.", "The remaining notes are on the crystal's structure and ground state.", "Few compounds of Pa have been made, so a missing competing phase is likelier than usual.", "Where empty 5f levels set the gap, that in r²SCAN can be far narrower than a hybrid functional's, and we haven't tested it against measurement.", "With spin–orbit coupling a gap in r²SCAN is usually too narrow, so it needn't be nearer the real one than the gap without."], "caution": "Some of these results are doubtful; see the notes after them.", "structure": {"cell": {"a": 6.774, "b": 7.12, "c": 9.643}, "sites": [["Na", "4e", 0, 0.25, 0.6416], ["Ca", "4c", 0.25, 0.25, 0.25], ["Pa", "4a", 0, 0, 0], ["O", "8h", 0, 0.0257, 0.2149], ["O", "8i", 0.2048, 0.25, 0.0055]], "relaxed_in": "r²SCAN", "starting_structure": "a calculated one from the Alexandria database"}, "values": {"refractive_index_at_long_wavelengths": 1.76, "electronic_permittivity": 3.11, "refractive_index_at_589_nm": 1.79, "refractive_index_at_589_nm_by_polarisation": {"along a": 1.71, "along b": 1.83, "along c": 1.83}, "birefringence_at_long_wavelengths": 0.121, "birefringence_at_589_nm": 0.128, "abbe_number": 43, "onset_of_direct_absorption_at_1_per_μm_eV": 5.41, "onset_above_band_gap_eV": 0.16, "onset_of_direct_absorption_at_10_per_μm_eV": 6.33, "direct_absorption_at_589_nm_per_μm": 0, "efficiency_of_an_ideal_solar_cell_0.5_μm_thick_by_direct_absorption_percent": 0.0}, "ground_state": {"method": "r²SCAN", "program": "dft", "energy_above_hull_meV_per_atom": 72, "magnetic_order": "none"}, "notes_on_the_results": {"notes": ["Every transition is moved up by 1.63 eV, which makes the least direct gap 5.40 eV, as in HSE06. The band gap in HSE06 is 5.25 eV, and without phonons nothing is absorbed between the two.", "The transition across r²SCAN's least direct gap, at a point near k = (0.06, 0.22, 0.5), is weak: its Kane energy 2|p|²/m is 0.02 eV, as a mean over polarisations (0.00 along a, 0.00 along b and 0.07 along c). No transition at that point up to 3.0 eV higher has a mean Kane energy of 1 eV.", "Some polarisation reaches 1 per μm at 5.40 eV, and at 5.88 eV all of them do, a spread of 0.48 eV. By axis, it is first reached at 5.44 eV along a, 5.84 eV along b and 5.40 eV along c. In between, the strongest absorption falls back to 0.89 per μm, at 5.75 eV.", "Up to 12 eV, the mean ε₂, smoothed by 0.1 eV, has a peak of 4.3 at 9.3 eV.", "Spin–orbit coupling, which is left out, narrows the least direct gap by 0.20 eV, and may move the onsets by as much."]}, "run_times": {"this_property": ["HSE06 single point with band energies (14 atoms, 3×3×3 k-mesh, bands at 6 k-points): 30 s on 16 vCPUs (AMD EPYC).", "r²SCAN single point with independent-particle optics (14 atoms, 4×4×4 k-mesh, 138 bands, k·p interpolation between the k-points): 39 s on 4 vCPUs (AMD EPYC).", "r²SCAN single point with independent-particle optics (14 atoms, 4×4×4 k-mesh, 1 k-point for the optics, 61 empty bands): 11 s on 4 vCPUs (AMD EPYC).", "Together these used 11 vCPU-minutes."]}}